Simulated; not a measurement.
{"subject": "Diffusion of Zn along the Σ7 (321)[-111] symmetric tilt boundary of Mo (bcc)", "series": ["Solutes and the host's own atoms diffusing along the Σ7 (321)[-111] symmetric tilt boundary of Mo (bcc), in which the moving element changes", "Diffusion of Zn along grain boundaries of Mo (bcc), in which the boundary changes", "Diffusion of Zn along the Σ7 (321)[-111] symmetric tilt boundary of metals, in which the host changes"], "method": "Plane-wave PAW r²SCAN, at a cutoff of 450 eV, with no spin–orbit coupling, zero-point energy, tunnelling or entropy. The periodic cell has 150 sites and one defect, 9.3 Å from its images. Its size is fixed, as are the atoms at its second boundary, 12.9 Å away. The perfect crystal's cell has 128 sites, and meshes that are about as dense. A learned potential proposed the defect's forms and the hops between them, some of several atoms at once, within about 4.5 Å of the boundary. An optimiser of ours then relaxed on r²SCAN's forces the forms that might be lowest, and the forms and saddles of the lowest routes, aiming at 0.03 eV/Å, on 4 k-points and with a Gaussian smearing of 0.25 eV. Those runs had no spin. It passed by those of the host's hops that the potential, corrected by the case's DFT results, put about 0.3 eV or more under their route's top. Hops in which atoms pass from site to site in a ring round the cell were left out. Each relaxed hop was traced from end to end, in steps that move no atom by more than about 1 Å, so a short one may have no points but its ends and its top. No frequencies were calculated. Each energy is a single point on 26 k-points, with a search for lower electronic states, extrapolated from a smearing of 0.15 eV. There the program solves a few k-points and interpolates to the rest, and the search's trials take a coarser mesh. The other methods are such single points on r²SCAN's deciding structures, on 26 k-points, scaled to their own volume of Mo: PBEsol (300 eV, lengths × 0.9932) and RPBE (300 eV, lengths × 1.008). Lengths, charges and moments are r²SCAN's. A route is a chain of hops that carries Zn on without end, at least partly along the named direction, and its migration barrier is its highest point over that defect's lowest form. A guest and its vacancy or extra atom travel together, within about half the cell's width, so routes on which they part are left out. Each activation energy counts from the lowest state in its own cell, so where the boundary binds the mover it can have a higher one than the crystal and still carry more. An activation energy adds the cost of forming that defect from the lowest state of Zn in the same cell, with the host's atoms taken from or given to the perfect crystal.", "known_errors": "In random cases without a gap, a second search, twice as hard and on another potential, changed the easiest direction's value by 0.03 eV on average (2% of the mean value), and by over 0.1 eV in 4 of 32, and the other direction's by 0.02 eV on average (1% of the mean value), and by over 0.1 eV in 3 of 32. In tests, mostly of metals' grain boundaries, a new search in a cell of about twice the area changed the easiest direction's value by 0.15 eV on average (8% of the mean value), and by over 0.1 eV in 7 of 12, and the other direction's by 0.13 eV on average (6% of the mean value), and by over 0.1 eV in 3 of 11. One ordered boundary or interface at 0 K isn't a real one, which is more disordered and has many routes.", "lab_check": "This sort missed its lab check, of activation energies in metals. Differences between guests in one metal were off by 0.41 eV, or 148% of their measured size. Differences between metals' self-diffusion were off by 0.50 eV, or 54% of their measured size. Most guests' measurements are of the triple product, which includes segregation, and were compared with the route's top over the guest in the perfect crystal. The median of three of our higher-energy boundaries stood for a polycrystal. Each was taken in its easiest direction, though a real polycrystal needs the harder ones too.", "clean_boundary": {"method": "r²SCAN", "crystal": "bcc", "sigma": 7, "disorientation_deg": 38.21, "energy_J_m2": 1.988, "excess_volume_A": 0.24, "work_of_separation_J_m2": 4.53, "roomiest_hole_radius_A": 2.08, "roomiest_hole_radius_in_the_bulk_A": 1.76, "repeat_in_coincidence_cells": 1, "found_by": "A search of 2,444 trials on interatomic potentials, ranked by the learned PET-MAD, varied the grains' slide, the boundary's number of atoms and its repeat, at the crystal's composition. r²SCAN relaxed the lowest candidates, and this is the lowest of those that ended soundly, or the simplest that ties with it."}, "in_the_perfect_crystal": [{"defect": "Zn on a site", "searched": {"PET-MAD": {"starts": 5, "forms": 1}, "r²SCAN": {"forms": 1}}, "forms": [{"form": "A", "Zn": {"neighbours_A": {"Mo": [2.76, 2.76, 2.76, 2.76, 2.76, 2.76, 2.76, 2.76, 3.11, 3.11, 3.11, 3.11, 3.11, 3.11]}, "next_atom_beyond_those_A": 4.46, "Voronoi_volume_A3": 15.9, "from_the_nearest_Mo_site_A": 0.0, "Bader_charge_e": -0.15}, "over_the_lowest_form_eV": {"r²SCAN": 0.0}}], "lowest_form_over_the_lowest_state_of_Zn_here_eV": {"r²SCAN": 0.0, "PBEsol": 0.0, "RPBE": 0.0}}, {"defect": "Zn in place of Mo, with one Mo vacancy", "searched": {"PET-MAD": {"starts": 25, "forms": 5, "paths": 11}, "r²SCAN": {"forms": 3, "paths": 3}}, "forms": [{"form": "A", "Zn": {"neighbours_A": {"Mo": [2.72, 2.72, 2.72, 2.78, 2.79, 2.79, 2.9, 3.01, 3.01, 3.01, 3.2, 3.21, 3.21]}, "next_atom_beyond_those_A": 4.3, "Voronoi_volume_A3": 17.6, "from_the_nearest_Mo_site_A": 0.16, "Bader_charge_e": -0.15}, "emptiest_Mo_site_before_it_was_emptied": {"neighbours_A": {"Mo": [2.73, 2.73, 2.73, 2.73, 2.73, 2.73, 2.73, 2.73, 3.15, 3.15, 3.15, 3.15, 3.15, 3.15]}, "next_atom_beyond_those_A": 4.46, "Voronoi_volume_A3": 15.6}, "nearest_atom_to_that_site_now_A": 2.57, "Zn_to_that_A": 2.57, "over_the_lowest_form_eV": {"r²SCAN": 0.0}}, {"form": "B", "Zn": {"neighbours_A": {"Mo": [2.75, 2.75, 2.75, 2.75, 2.76, 2.76, 2.76, 2.76, 3.1, 3.1, 3.1, 3.1, 3.12]}, "next_atom_beyond_those_A": 4.43, "Voronoi_volume_A3": 16.2, "from_the_nearest_Mo_site_A": 0.01, "Bader_charge_e": -0.24}, "emptiest_Mo_site_before_it_was_emptied": {"neighbours_A": {"Mo": [2.73, 2.73, 2.73, 2.73, 2.73, 2.73, 2.73, 2.73, 3.15, 3.15, 3.15, 3.15, 3.15, 3.15]}, "next_atom_beyond_those_A": 4.46, "Voronoi_volume_A3": 15.6}, "nearest_atom_to_that_site_now_A": 2.71, "Zn_to_that_A": 3.14, "over_the_lowest_form_eV": {"r²SCAN": 0.38}}], "lowest_form_over_the_lowest_state_of_Zn_here_eV": {"r²SCAN": 2.88, "PBEsol": 2.82, "RPBE": 2.58}, "main_hops": [{"hop": 1, "between_forms": ["A", "A"], "atoms_that_move_A": [["Zn", 2.4]], "Zn_at_the_top": {"neighbours_A": {"Mo": [2.65, 2.65, 2.65, 2.65, 2.65, 2.65]}, "next_atom_beyond_those_A": 3.39, "Voronoi_volume_A3": 19.3, "Bader_charge_e": -0.09}, "top_over_its_two_ends_eV": {"r²SCAN": [0.5, 0.5]}, "top_over_the_lowest_form_eV": {"r²SCAN": 0.5}}, {"hop": 2, "between_forms": ["A", "B"], "atoms_that_move_A": [["Mo", 2.68]], "Mo_at_the_top": {"neighbours_A": {"Mo": [2.63, 2.63, 2.67, 2.69, 2.7], "Zn": [2.68]}, "next_atom_beyond_those_A": 3.25, "Voronoi_volume_A3": 19.2, "Bader_charge_e": 0.14}, "top_over_its_two_ends_eV": {"r²SCAN": [1.48, 1.1]}, "top_over_the_lowest_form_eV": {"r²SCAN": 1.48}}], "lowest_route_in_any_direction": {"hops_in_a_repeat": 5, "repeat_A": 2.74, "highest_hop": 2, "migration_barrier_eV": {"r²SCAN": 1.48, "PBEsol": 1.36, "RPBE": 1.33}}}, {"defect": "Zn as an interstitial, or on a site beside an interstitial Mo atom", "not_calculated": "The learned potential put this defect's forms, and any routes that it found, over 1 eV above another's."}], "at_the_boundary": [{"defect": "Zn on a site", "searched": {"PET-MAD": {"starts": 26, "forms": 10}, "r²SCAN": {"forms": 2}}, "forms": [{"form": "A", "Zn": {"height_A": 0.57, "neighbours_A": {"Mo": [2.55, 2.57, 2.65, 2.71, 2.74, 2.75, 2.76, 2.86, 2.94, 3.01, 3.02, 3.14]}, "next_atom_beyond_those_A": 3.93, "Voronoi_volume_A3": 15.3, "from_the_nearest_Mo_site_A": 0.05, "Bader_charge_e": -0.35}, "over_the_lowest_form_eV": {"r²SCAN": 0.0}}], "lowest_form_over_the_lowest_state_of_Zn_here_eV": {"r²SCAN": 0.0, "PBEsol": 0.0, "RPBE": 0.0}}, {"defect": "Zn in place of Mo, with one Mo vacancy", "searched": {"PET-MAD": {"starts": 292, "forms": 338, "paths": 1202}, "r²SCAN": {"forms": 56, "paths": 22, "further_tops_looked_at": 52}}, "forms": [{"form": "A", "Zn": {"height_A": 0.6, "neighbours_A": {"Mo": [2.51, 2.53, 2.6, 2.7, 2.72, 2.73, 2.77, 2.81, 3.0, 3.05, 3.1]}, "next_atom_beyond_those_A": 3.98, "Voronoi_volume_A3": 15.4, "from_the_nearest_Mo_site_A": 0.13, "Bader_charge_e": -0.42}, "emptiest_Mo_site_before_it_was_emptied": {"height_A": 0.54, "neighbours_A": {"Mo": [2.5, 2.57, 2.64, 2.73, 2.73, 2.73, 2.77, 2.94, 3.05, 3.05, 3.09, 3.14]}, "next_atom_beyond_those_A": 3.86, "Voronoi_volume_A3": 15.5}, "nearest_atom_to_that_site_now_A": 2.17, "Zn_to_that_A": 2.67, "over_the_lowest_form_eV": {"r²SCAN": 0.0}}, {"form": "B", "Zn": {"height_A": 0.59, "neighbours_A": {"Mo": [2.49, 2.52, 2.62, 2.69, 2.71, 2.75, 2.89, 2.9, 2.97, 2.99, 3.03]}, "next_atom_beyond_those_A": 3.98, "Voronoi_volume_A3": 15.7, "from_the_nearest_Mo_site_A": 0.11, "Bader_charge_e": -0.41}, "emptiest_Mo_site_before_it_was_emptied": {"height_A": 0.54, "neighbours_A": {"Mo": [2.5, 2.57, 2.64, 2.73, 2.73, 2.73, 2.77, 2.94, 3.05, 3.05, 3.09, 3.14]}, "next_atom_beyond_those_A": 3.86, "Voronoi_volume_A3": 15.5}, "nearest_atom_to_that_site_now_A": 2.25, "Zn_to_that_A": 2.7, "over_the_lowest_form_eV": {"r²SCAN": 0.18}}, {"form": "C", "Zn": {"height_A": 0.53, "neighbours_A": {"Mo": [2.54, 2.55, 2.65, 2.72, 2.74, 2.75, 2.81, 2.82, 2.95, 2.97, 3.02, 3.18]}, "next_atom_beyond_those_A": 3.84, "Voronoi_volume_A3": 15.3, "from_the_nearest_Mo_site_A": 0.04, "Bader_charge_e": -0.32}, "emptiest_Mo_site_before_it_was_emptied": {"height_A": 1.78, "neighbours_A": {"Mo": [2.5, 2.59, 2.65, 2.7, 2.73, 2.73, 2.76, 2.94, 3.05, 3.05, 3.1, 3.24]}, "next_atom_beyond_those_A": 3.7, "Voronoi_volume_A3": 15.7}, "nearest_atom_to_that_site_now_A": 2.24, "Zn_to_that_A": 4.36, "over_the_lowest_form_eV": {"r²SCAN": 0.41}}, {"form": "D", "Zn": {"height_A": 0.24, "neighbours_A": {"Mo": [2.66, 2.72, 2.73, 2.77, 2.79, 2.8, 2.87, 2.98, 2.98, 3.12, 3.25]}, "next_atom_beyond_those_A": 3.51, "Voronoi_volume_A3": 18.4, "from_the_nearest_Mo_site_A": 0.33, "Bader_charge_e": -0.22}, "emptiest_Mo_site_before_it_was_emptied": {"height_A": 1.78, "neighbours_A": {"Mo": [2.5, 2.59, 2.65, 2.7, 2.73, 2.73, 2.76, 2.94, 3.05, 3.05, 3.1, 3.24]}, "next_atom_beyond_those_A": 3.7, "Voronoi_volume_A3": 15.7}, "nearest_atom_to_that_site_now_A": 2.18, "Zn_to_that_A": 2.18, "over_the_lowest_form_eV": {"r²SCAN": 0.43}}, {"form": "E", "Zn": {"height_A": 0.73, "neighbours_A": {"Mo": [2.77, 2.83, 2.87, 2.95, 2.96, 2.97, 3.05, 3.07, 3.15, 3.21, 3.29, 3.46, 3.49]}, "next_atom_beyond_those_A": 3.55, "Voronoi_volume_A3": 20.0, "from_the_nearest_Mo_site_A": 0.32, "Bader_charge_e": -0.05}, "emptiest_Mo_site_before_it_was_emptied": {"height_A": 0.54, "neighbours_A": {"Mo": [2.5, 2.57, 2.64, 2.73, 2.73, 2.73, 2.77, 2.94, 3.05, 3.05, 3.09, 3.14]}, "next_atom_beyond_those_A": 3.86, "Voronoi_volume_A3": 15.5}, "nearest_atom_to_that_site_now_A": 2.22, "Zn_to_that_A": 2.48, "over_the_lowest_form_eV": {"r²SCAN": 0.75}}, {"form": "F", "Zn": {"height_A": 0.58, "neighbours_A": {"Mo": [2.53, 2.57, 2.62, 2.68, 2.71, 2.72, 2.75, 2.87, 2.93, 3.0, 3.04, 3.06]}, "next_atom_beyond_those_A": 3.99, "Voronoi_volume_A3": 14.9, "from_the_nearest_Mo_site_A": 0.11, "Bader_charge_e": -0.35}, "emptiest_Mo_site_before_it_was_emptied": {"height_A": 2.04, "neighbours_A": {"Mo": [2.64, 2.66, 2.7, 2.72, 2.73, 2.73, 2.79, 2.81, 3.05, 3.09, 3.14, 3.18, 3.2]}, "next_atom_beyond_those_A": 3.9, "Voronoi_volume_A3": 15.7}, "nearest_atom_to_that_site_now_A": 2.35, "Zn_to_that_A": 5.13, "over_the_lowest_form_eV": {"r²SCAN": 1.19}}, {"form": "G", "Zn": {"height_A": 0.71, "neighbours_A": {"Mo": [2.72, 2.78, 2.81, 2.82, 2.82, 3.03, 3.03, 3.06, 3.19, 3.22, 3.22, 3.29]}, "next_atom_beyond_those_A": 3.48, "Voronoi_volume_A3": 18.6, "from_the_nearest_Mo_site_A": 0.27, "Bader_charge_e": -0.09}, "emptiest_Mo_site_before_it_was_emptied": {"height_A": 2.9, "neighbours_A": {"Mo": [2.57, 2.66, 2.68, 2.73, 2.73, 2.73, 2.79, 2.92, 3.05, 3.1, 3.11, 3.15, 3.2, 3.34]}, "next_atom_beyond_those_A": 4.34, "Voronoi_volume_A3": 15.5}, "nearest_atom_to_that_site_now_A": 2.08, "Zn_to_that_A": 4.7, "over_the_lowest_form_eV": {"r²SCAN": 1.58}}, {"form": "H", "Zn": {"height_A": 0.59, "neighbours_A": {"Mo": [2.74, 2.8, 2.8, 2.81, 2.89, 2.89, 3.03, 3.12, 3.16, 3.16, 3.17, 3.21, 3.42]}, "next_atom_beyond_those_A": 3.52, "Voronoi_volume_A3": 18.4, "from_the_nearest_Mo_site_A": 0.47, "Bader_charge_e": -0.06}, "emptiest_Mo_site_before_it_was_emptied": {"height_A": 3.64, "neighbours_A": {"Mo": [2.66, 2.66, 2.73, 2.73, 2.75, 2.75, 2.76, 2.89, 3.09, 3.1, 3.16, 3.16, 3.18, 3.25]}, "next_atom_beyond_those_A": 4.26, "Voronoi_volume_A3": 15.8}, "nearest_atom_to_that_site_now_A": 2.11, "Zn_to_that_A": 5.65, "host_atoms_well_off_their_sites": 1, "over_the_lowest_form_eV": {"r²SCAN": 2.16}}], "lowest_form_over_the_lowest_state_of_Zn_here_eV": {"r²SCAN": 1.33, "PBEsol": 1.31, "RPBE": 1.25}, "main_hops": [{"hop": 1, "between_forms": ["A", "B"], "atoms_that_move_A": [["Zn", 2.64]], "Zn_at_the_top": {"height_A": 0.59, "neighbours_A": {"Mo": [2.42, 2.45, 2.57, 2.62, 2.64]}, "next_atom_beyond_those_A": 3.05, "Voronoi_volume_A3": 17.5, "Bader_charge_e": -0.32}, "top_over_its_two_ends_eV": {"r²SCAN": [1.06, 0.88]}, "top_over_the_lowest_form_eV": {"r²SCAN": 1.06}}, {"hop": 2, "between_forms": ["C", "D"], "atoms_that_move_A": [["Mo", 2.61]], "Mo_at_the_top": {"height_A": 1.76, "neighbours_A": {"Mo": [2.4, 2.51, 2.55, 2.67, 2.81], "Zn": [2.93]}, "next_atom_beyond_those_A": 3.16, "Voronoi_volume_A3": 18.5, "Bader_charge_e": 0.03}, "top_over_its_two_ends_eV": {"r²SCAN": [1.23, 1.21]}, "top_over_the_lowest_form_eV": {"r²SCAN": 1.64}}, {"hop": 3, "between_forms": ["E", "F"], "atoms_that_move_A": [["Mo", 2.87], ["Zn", 2.56]], "Zn_at_the_top": {"height_A": 0.13, "neighbours_A": {"Mo": [2.64, 2.73, 2.74, 2.8, 2.84, 2.91, 2.94, 3.06, 3.09, 3.12, 3.33]}, "next_atom_beyond_those_A": 3.5, "Voronoi_volume_A3": 18.6, "Bader_charge_e": -0.18}, "top_over_its_two_ends_eV": {"r²SCAN": [1.26, 0.82]}, "top_over_the_lowest_form_eV": {"r²SCAN": 2.01}}, {"hop": 4, "between_forms": ["one that isn't listed", "H"], "atoms_that_move_A": [["Mo", 2.08]], "Mo_at_the_top": {"height_A": 2.58, "neighbours_A": {"Mo": [2.59, 2.61]}, "next_atom_beyond_those_A": 2.88, "Voronoi_volume_A3": 20.1, "Bader_charge_e": 0.11}, "top_over_the_lowest_form_eV": {"r²SCAN": 2.29}}, {"hop": 5, "between_forms": ["H", "G"], "atoms_that_move_A": [["Mo", 2.34]], "Mo_at_the_top": {"height_A": 2.79, "neighbours_A": {"Mo": [2.55, 2.61, 2.77, 2.81, 2.9, 2.97, 3.04, 3.13, 3.17, 3.21]}, "next_atom_beyond_those_A": 3.35, "Voronoi_volume_A3": 19.4, "Bader_charge_e": 0.08}, "top_over_its_two_ends_eV": {"r²SCAN": [0.22, 0.81]}, "top_over_the_lowest_form_eV": {"r²SCAN": 2.39}}], "lowest_route_along_[-111]": {"hops_in_a_repeat": 5, "repeat_A": {"[-111]": 2.73, "[1-45]": 0.0}, "highest_hop": 2, "migration_barrier_eV": {"r²SCAN": 1.64, "PBEsol": 1.56, "RPBE": 1.39}}, "lowest_route_along_[1-45]": {"hops_in_a_repeat": 22, "repeat_A": {"[-111]": 0.91, "[1-45]": 6.81}, "highest_hop": 5, "migration_barrier_eV": {"r²SCAN": 2.39, "PBEsol": 2.24, "RPBE": 1.96}}}, {"defect": "Zn as an interstitial, or on a site beside an interstitial Mo atom", "searched": {"PET-MAD": {"starts": 225, "forms": 74, "paths": 954}, "r²SCAN": {"forms": 12, "paths": 7, "further_tops_looked_at": 17}}, "forms": [{"form": "A", "Zn": {"height_A": 0.63, "neighbours_A": {"Mo": [2.33, 2.45, 2.47, 2.54, 2.62, 2.68, 2.68]}, "next_atom_beyond_those_A": 2.96, "Voronoi_volume_A3": 14.4, "from_the_nearest_Mo_site_A": 1.69, "Bader_charge_e": -0.48}, "over_the_lowest_form_eV": {"r²SCAN": 0.0}}, {"form": "B", "Zn": {"height_A": 0.72, "neighbours_A": {"Mo": [2.67, 2.7, 2.72, 2.78, 2.85, 2.86, 2.87, 2.89, 2.97, 3.08, 3.17, 3.19, 3.31]}, "next_atom_beyond_those_A": 3.54, "Voronoi_volume_A3": 16.8, "from_the_nearest_Mo_site_A": 0.16, "Bader_charge_e": -0.15}, "Mo_atom_farthest_off_a_site": {"height_A": 0.66, "neighbours_A": {"Mo": [2.3, 2.42, 2.52, 2.59, 2.74, 2.86], "Zn": [2.67]}, "next_atom_beyond_those_A": 3.03, "Voronoi_volume_A3": 14.9, "from_the_nearest_Mo_site_A": 1.67}, "Zn_to_that_A": 2.67, "host_atoms_well_off_their_sites": 1, "over_the_lowest_form_eV": {"r²SCAN": 0.78}}], "lowest_form_over_the_lowest_state_of_Zn_here_eV": {"r²SCAN": 1.2, "PBEsol": 1.22, "RPBE": 1.16}, "main_hops": [{"hop": 1, "between_forms": ["A", "A"], "atoms_that_move_A": [["Zn", 2.73]], "Zn_at_the_top": {"height_A": 0.61, "neighbours_A": {"Mo": [2.33, 2.41, 2.52, 2.54, 2.56, 2.61]}, "next_atom_beyond_those_A": 2.96, "Voronoi_volume_A3": 14.8, "Bader_charge_e": -0.45}, "top_over_its_two_ends_eV": {"r²SCAN": [0.34, 0.34]}, "top_over_the_lowest_form_eV": {"r²SCAN": 0.34}}, {"hop": 2, "between_forms": ["A", "B"], "atoms_that_move_A": [["Zn", 2.73], ["Mo", 2.56]], "Zn_at_the_top": {"height_A": 0.0, "neighbours_A": {"Mo": [2.26, 2.3, 2.53, 2.54, 2.55, 2.59]}, "next_atom_beyond_those_A": 2.99, "Voronoi_volume_A3": 14.2, "Bader_charge_e": -0.46}, "top_over_its_two_ends_eV": {"r²SCAN": [3.06, 2.28]}, "top_over_the_lowest_form_eV": {"r²SCAN": 3.06}}], "lowest_route_along_[-111]": {"hops_in_a_repeat": 1, "repeat_A": {"[-111]": 2.73, "[1-45]": 0.0}, "highest_hop": 1, "migration_barrier_eV": {"r²SCAN": 0.34, "PBEsol": 0.31, "RPBE": 0.28}}, "lowest_route_along_[1-45]": {"hops_in_a_repeat": 4, "repeat_A": {"[-111]": 0.91, "[1-45]": 6.81}, "highest_hop": 2, "migration_barrier_eV": {"r²SCAN": 3.06, "PBEsol": 3.14, "RPBE": 2.95}}}], "result": {"in the perfect crystal": {"carried_in_r²SCAN_by": "Zn in place of Mo, with one Mo vacancy", "activation_energy_eV": {"r²SCAN": 4.35, "PBEsol": 4.18, "RPBE": 3.92}}, "along [-111]": {"carried_in_r²SCAN_by": "Zn as an interstitial, or on a site beside an interstitial Mo atom", "activation_energy_eV": {"r²SCAN": 1.54, "PBEsol": 1.53, "RPBE": 1.44}}, "along [1-45]": {"carried_in_r²SCAN_by": "Zn in place of Mo, with one Mo vacancy", "activation_energy_eV": {"r²SCAN": 3.71, "PBEsol": 3.55, "RPBE": 3.21}}, "segregation_energy_eV_negative_if_bound": {"r²SCAN": -0.69, "PBEsol": -0.63, "RPBE": -0.56}, "easiest_top_over_the_lowest_state_in_the_perfect_crystal_eV": {"r²SCAN": 0.85, "PBEsol": 0.9, "RPBE": 0.88}, "easiest_direction_less_the_perfect_crystal_eV": {"r²SCAN": -2.81, "PBEsol": -2.65, "RPBE": -2.47}, "agreement": "The methods agree on the sign. In r²SCAN, PBEsol and RPBE the activation energy is lower along the boundary. They span 0.34 eV, or 12% of the largest.", "with_the_segregation_energy_counted": {"about": "That difference plus the segregation energy is the change in the activation energy of the flux of Zn, while it's dilute and in equilibrium with the perfect crystal. A strongly bound one soon fills its sites, and then gains less.", "easiest_direction_less_the_perfect_crystal_eV": {"r²SCAN": -3.5, "PBEsol": -3.28, "RPBE": -3.03}, "agreement": "The methods agree on the sign. In r²SCAN, PBEsol and RPBE that flux has a lower activation energy along the boundary. They span 0.47 eV, or 13% of the largest."}, "log10_rates": {"about": "The common logarithm of (kT/h) exp(−E/kT), per second, with that activation energy as E. The prefactor is assumed, and entropies and correlation are left out, so it may be off by a few powers of ten.", "at_100_C": {"easiest direction": {"r²SCAN": -7.9, "PBEsol": -7.8, "RPBE": -6.6, "spread": 1.3}, "perfect crystal": {"r²SCAN": -45.9, "PBEsol": -43.6, "RPBE": -40.1, "spread": 5.8}}, "at_400_C": {"easiest direction": {"r²SCAN": 1.6, "PBEsol": 1.7, "RPBE": 2.4, "spread": 0.8}, "perfect crystal": {"r²SCAN": -19.4, "PBEsol": -18.1, "RPBE": -16.2, "spread": 3.2}}}}, "structures": {"of": "Zn as an interstitial, or on a site beside an interstitial Mo atom, at the boundary, relaxed in r²SCAN", "cell_A": [[7.2764, 6.8065, 0.0], [-6.3669, 6.8065, 0.0], [0.0, 0.0, 25.7458]], "boundary_at_z_A": 12.87, "symbols": "Mo Mo Mo Mo Mo Mo Mo Mo Mo Mo Mo Mo Mo Mo Mo Mo Mo Mo Mo Mo Mo Mo Mo Mo Mo Mo Mo Mo Mo Mo Mo Mo Mo Mo Mo Mo Mo Mo Mo Mo Mo Mo Mo Mo Mo Mo Mo Mo Mo Mo Mo Mo Mo Mo Mo Mo Mo Mo Mo Mo Mo Mo Mo Mo Mo Mo Mo Mo Mo Mo Mo Mo Mo Mo Mo Mo Mo Mo Mo Mo Mo Mo Mo Mo Mo Mo Mo Mo Mo Mo Mo Mo Mo Mo Mo Mo Mo Mo Mo Mo Mo Mo Mo Mo Mo Mo Mo Mo Mo Mo Mo Mo Mo Mo Mo Mo Mo Mo Mo Mo Mo Mo Mo Mo Mo Mo Mo Mo Mo Mo Mo Mo Mo Mo Mo Mo Mo Mo Mo Mo Mo Mo Mo Mo Mo Mo Mo Mo Mo Mo Zn", "lowest_form_A": [[-1.8, 7.96, 0.54], [-2.78, 10.48, 0.94], [-3.6, 8.12, 23.96], [-3.68, 12.5, 25.0], [1.83, 1.16, 0.54], [0.86, 3.67, 0.94], [0.04, 1.31, 23.96], [-0.04, 5.7, 25.0], [0.92, 7.96, 0.54], [-0.05, 10.48, 0.94], [-0.87, 8.12, 23.96], [-0.95, 12.5, 25.0], [3.65, 7.96, 0.54], [2.68, 10.48, 0.94], [1.86, 8.12, 23.96], [1.78, 12.5, 25.0], [6.38, 7.96, 0.54], [5.41, 10.48, 0.94], [4.58, 8.12, 23.96], [4.51, 12.5, 25.0], [-3.64, 12.82, 2.03], [-3.65, 8.51, 2.88], [-1.82, 10.9, 3.62], [-2.74, 13.34, 4.51], [-2.73, 8.98, 5.34], [-3.63, 11.4, 6.15], [-3.64, 7.05, 7.01], [-1.82, 9.48, 7.89], [-2.71, 11.89, 8.67], [-2.73, 7.57, 9.53], [-3.6, 9.93, 10.51], [-1.85, 12.38, 11.07], [-1.75, 7.96, 12.14], [-3.68, 12.44, 13.39], [-2.74, 9.93, 13.86], [-1.85, 7.59, 14.94], [-1.84, 11.89, 15.78], [-3.66, 9.51, 16.55], [-2.74, 7.08, 17.45], [-2.74, 11.44, 18.28], [-1.83, 9.02, 19.09], [-1.83, 13.38, 19.95], [-3.64, 10.96, 20.82], [-2.73, 8.56, 21.59], [-2.74, 12.9, 22.45], [-1.83, 10.52, 23.42], [-0.0, 6.01, 2.03], [-0.01, 1.7, 2.88], [1.82, 4.1, 3.61], [0.9, 6.54, 4.51], [0.91, 2.17, 5.33], [0.01, 4.6, 6.15], [0.0, 0.24, 7.01], [1.85, 2.66, 7.85], [0.94, 5.09, 8.64], [0.94, 0.73, 9.52], [0.12, 3.12, 10.33], [1.8, 5.58, 11.05], [1.87, 1.14, 12.11], [-0.03, 5.59, 13.41], [0.91, 3.1, 13.9], [1.79, 0.78, 14.94], [1.8, 5.08, 15.79], [0.01, 2.68, 16.63], [0.9, 0.27, 17.46], [0.91, 4.63, 18.29], [1.82, 2.22, 19.11], [1.81, 6.58, 19.95], [-0.0, 4.16, 20.83], [0.91, 1.75, 21.6], [0.9, 6.09, 22.46], [1.81, 3.72, 23.43], [-0.92, 12.82, 2.03], [-0.92, 8.51, 2.88], [0.91, 10.9, 3.62], [-0.01, 13.34, 4.51], [-0.01, 8.98, 5.34], [-0.91, 11.4, 6.16], [-0.91, 7.06, 7.01], [0.9, 9.48, 7.88], [0.01, 11.89, 8.68], [0.01, 7.59, 9.51], [-0.88, 9.94, 10.53], [0.9, 12.35, 11.07], [1.0, 7.96, 12.13], [-0.93, 12.44, 13.4], [0.01, 9.93, 13.88], [0.87, 7.57, 14.92], [0.9, 11.9, 15.79], [-0.94, 9.51, 16.54], [-0.01, 7.08, 17.44], [-0.01, 11.43, 18.28], [0.89, 9.02, 19.09], [0.9, 13.39, 19.96], [-0.91, 10.96, 20.82], [-0.01, 8.56, 21.59], [-0.01, 12.9, 22.46], [0.9, 10.52, 23.42], [1.81, 12.82, 2.03], [1.81, 8.51, 2.88], [3.64, 10.9, 3.61], [2.72, 13.34, 4.51], [2.72, 8.98, 5.34], [1.82, 11.4, 6.16], [1.82, 7.04, 7.01], [3.63, 9.47, 7.84], [2.73, 11.91, 8.65], [2.73, 7.54, 9.52], [1.84, 9.92, 10.5], [3.64, 12.32, 11.06], [3.72, 7.99, 12.15], [1.81, 12.45, 13.41], [2.71, 9.93, 13.92], [3.58, 7.54, 14.97], [3.6, 11.93, 15.85], [1.78, 9.51, 16.55], [2.7, 7.06, 17.44], [2.71, 11.44, 18.3], [3.61, 9.02, 19.13], [3.63, 13.39, 19.95], [1.81, 10.97, 20.83], [2.72, 8.55, 21.59], [2.72, 12.9, 22.46], [3.63, 10.52, 23.43], [4.54, 12.82, 2.03], [4.54, 8.51, 2.88], [6.37, 10.9, 3.61], [5.44, 13.34, 4.51], [5.45, 8.98, 5.34], [4.55, 11.4, 6.15], [4.55, 7.04, 7.01], [6.4, 9.46, 7.83], [5.47, 11.9, 8.6], [5.48, 7.54, 9.52], [4.52, 9.91, 10.22], [6.38, 12.49, 10.96], [6.43, 7.93, 12.09], [4.52, 12.49, 13.43], [5.34, 9.86, 14.44], [6.34, 7.54, 14.98], [6.36, 11.91, 15.84], [4.49, 9.48, 16.69], [5.45, 7.05, 17.47], [5.45, 11.45, 18.31], [6.36, 9.02, 19.12], [6.36, 13.39, 19.95], [4.54, 10.97, 20.83], [5.45, 8.56, 21.6], [5.45, 12.9, 22.46], [6.36, 10.53, 23.43], [-1.47, 3.65, 12.24]], "top_of_the_easiest_route_A": [[-1.8, 7.96, 0.54], [-2.78, 10.48, 0.94], [-3.6, 8.12, 23.96], [-3.68, 12.5, 25.0], [1.83, 1.16, 0.54], [0.86, 3.67, 0.94], [0.04, 1.31, 23.96], [-0.04, 5.7, 25.0], [0.92, 7.96, 0.54], [-0.05, 10.48, 0.94], [-0.87, 8.12, 23.96], [-0.95, 12.5, 25.0], [3.65, 7.96, 0.54], [2.68, 10.48, 0.94], [1.86, 8.12, 23.96], [1.78, 12.5, 25.0], [6.38, 7.96, 0.54], [5.41, 10.48, 0.94], [4.58, 8.12, 23.96], [4.51, 12.5, 25.0], [-3.66, 12.81, 2.03], [-3.66, 8.5, 2.88], [-1.83, 10.89, 3.61], [-2.77, 13.33, 4.51], [-2.75, 8.97, 5.32], [-3.66, 11.39, 6.14], [-3.67, 7.02, 7.0], [-1.85, 9.46, 7.88], [-2.76, 11.86, 8.67], [-2.77, 7.55, 9.52], [-3.66, 9.9, 10.45], [-1.9, 12.32, 11.08], [-1.84, 7.95, 12.14], [-3.69, 12.44, 13.41], [-2.68, 9.94, 13.89], [-1.81, 7.61, 14.96], [-1.81, 11.92, 15.8], [-3.58, 9.52, 16.64], [-2.7, 7.09, 17.47], [-2.7, 11.46, 18.29], [-1.79, 9.04, 19.12], [-1.8, 13.4, 19.95], [-3.62, 10.98, 20.82], [-2.72, 8.57, 21.6], [-2.72, 12.9, 22.45], [-1.82, 10.53, 23.43], [-0.02, 6.01, 2.03], [-0.03, 1.7, 2.87], [1.8, 4.08, 3.61], [0.87, 6.53, 4.51], [0.88, 2.16, 5.32], [-0.02, 4.59, 6.13], [-0.03, 0.2, 7.0], [1.83, 2.64, 7.78], [0.89, 5.09, 8.6], [0.89, 0.68, 9.5], [-0.01, 3.06, 10.0], [1.72, 5.49, 11.06], [1.76, 1.18, 12.11], [-0.03, 5.76, 13.48], [1.08, 3.12, 14.28], [1.86, 0.76, 14.98], [1.85, 5.13, 15.84], [0.02, 2.71, 16.62], [0.93, 0.28, 17.46], [0.93, 4.65, 18.3], [1.84, 2.23, 19.12], [1.83, 6.6, 19.96], [0.01, 4.17, 20.83], [0.92, 1.76, 21.6], [0.91, 6.1, 22.46], [1.82, 3.72, 23.43], [-0.93, 12.81, 2.03], [-0.93, 8.51, 2.88], [0.89, 10.89, 3.62], [-0.04, 13.32, 4.51], [-0.04, 8.97, 5.35], [-0.94, 11.38, 6.17], [-0.95, 7.04, 7.01], [0.87, 9.46, 7.9], [-0.03, 11.86, 8.68], [-0.03, 7.55, 9.54], [-0.94, 9.91, 10.52], [0.84, 12.32, 11.08], [0.93, 7.94, 12.13], [-0.93, 12.44, 13.41], [0.03, 9.94, 13.84], [0.93, 7.63, 14.96], [0.92, 11.92, 15.78], [-0.9, 9.54, 16.55], [0.02, 7.1, 17.45], [0.02, 11.46, 18.28], [0.92, 9.04, 19.1], [0.92, 13.4, 19.95], [-0.89, 10.98, 20.82], [0.01, 8.57, 21.6], [0.0, 12.9, 22.45], [0.9, 10.53, 23.42], [1.8, 12.81, 2.03], [1.79, 8.51, 2.88], [3.62, 10.89, 3.61], [2.69, 13.33, 4.51], [2.69, 8.96, 5.35], [1.79, 11.38, 6.17], [1.79, 7.04, 7.02], [3.59, 9.46, 7.9], [2.7, 11.86, 8.68], [2.7, 7.53, 9.56], [1.81, 9.91, 10.53], [3.58, 12.36, 11.07], [3.64, 7.92, 12.13], [1.81, 12.46, 13.4], [2.73, 9.94, 13.86], [3.63, 7.58, 14.94], [3.64, 11.94, 15.81], [1.82, 9.54, 16.54], [2.75, 7.09, 17.45], [2.74, 11.46, 18.28], [3.64, 9.04, 19.1], [3.65, 13.4, 19.96], [1.83, 10.97, 20.82], [2.74, 8.57, 21.59], [2.73, 12.9, 22.46], [3.63, 10.53, 23.42], [4.53, 12.81, 2.03], [4.52, 8.5, 2.88], [6.35, 10.89, 3.6], [5.42, 13.33, 4.51], [5.41, 8.96, 5.33], [4.51, 11.39, 6.15], [4.51, 7.02, 7.02], [6.31, 9.44, 7.77], [5.41, 11.89, 8.62], [5.41, 7.52, 9.54], [4.55, 9.92, 10.52], [6.29, 12.43, 11.0], [6.33, 7.87, 12.13], [4.54, 12.44, 13.41], [5.4, 9.93, 14.09], [6.37, 7.59, 14.95], [6.37, 11.94, 15.84], [4.54, 9.53, 16.56], [5.48, 7.09, 17.44], [5.47, 11.46, 18.29], [6.37, 9.04, 19.1], [6.38, 13.4, 19.96], [4.56, 10.98, 20.82], [5.46, 8.56, 21.59], [5.46, 12.9, 22.46], [6.36, 10.53, 23.43], [-0.17, 3.56, 12.26]]}, "run_times": ["search for forms and paths on the learned potential PET-MAD, 34 runs (127 to 151 atoms): 1 to 3,545 s each on 8 vCPUs (AMD EPYC, AMD EPYC 9755, Intel Xeon).", "search for forms and paths on the learned potential PET-MAD, 2 runs (149 to 151 atoms): 6,937 to 9,894 s each on 16 vCPUs (AMD EPYC 9755).", "force constants on the learned potential PET-MAD, from which DFT's optimiser starts, 28 runs (149 to 151 atoms): 51 to 407 s each on 8 vCPUs (AMD EPYC 9755).", "r²SCAN relaxations of forms, paths and saddles in the DFT code, 36 runs (149 to 151 atoms): 15 to 207 s each on one H100.", "r²SCAN single point, with a search for lower electronic states, in the DFT code, 23 runs (127 to 151 atoms): 32 to 71 s each on one H100.", "PBEsol stresses of the perfect crystal, for its lattice, in the DFT code (1 atoms): 5 s on 16 vCPUs (AMD EPYC).", "PBEsol single point, with a search for lower electronic states, in the DFT code, 10 runs (127 to 151 atoms): 20 to 31 s each on one H100.", "RPBE stresses of the perfect crystal, for its lattice, in the DFT code (1 atoms): 4 s on 16 vCPUs (AMD EPYC).", "RPBE single point, with a search for lower electronic states, in the DFT code, 10 runs (127 to 151 atoms): 17 to 38 s each on one H100.", "r²SCAN single point, with a search for lower electronic states, in the DFT code, 2 runs (128 to 150 atoms): 265 to 811 s each on 16 vCPUs (AMD EPYC).", "PBEsol single point, with a search for lower electronic states, in the DFT code, 2 runs (128 to 150 atoms): 143 to 310 s each on 16 vCPUs (AMD EPYC).", "RPBE single point, with a search for lower electronic states, in the DFT code, 2 runs (128 to 150 atoms): 108 to 314 s each on 16 vCPUs (AMD EPYC).", "r²SCAN relaxations of forms, paths and saddles in the DFT code, 7 runs (127 to 128 atoms): 425 to 1,130 s each on 8 vCPUs (AMD EPYC 9755)."]}